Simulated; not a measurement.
{"formula": "Y5Zn2Sn", "space_group": "I4/mcm", "property": "Mössbauer parameters", "of": {"nucleus": "119Sn"}, "method": {"name": "r²SCAN", "program": "dft", "known_error": "In our tests its isomer shifts missed 27 measured ones by 0.12 mm/s on average, and its splittings were typically a quarter off, and too large for tin(II)."}, "notes": ["The parameters are for atoms at rest. Velocities are for the γ ray of 23.87 keV. The splitting has the sign of eQVzz, for the excited level's tabulated quadrupole moment Q of −132 mb (Stone, IAEA, INDC(NDS)-0833, 2021).", "The isomer shift is against CaSnO₃ or SnO₂, from the density at the nucleus by a straight line that is fitted to the measured shifts of 27 sites. How well it ranks similar crystals hasn't been tested.", "Spin–orbit coupling is left out, which can move the gradients at and beside Sn. In our tests it moved some heavy elements' by next to nothing, and Bi's in Bi₂Se₃ by over half."], "structure": {"cell": {"a": 8.06, "c": 13.029}, "sites": [["Y", "4c", 0, 0, 0], ["Y", "16l", 0.1576, 0.6576, 0.1445], ["Zn", "8h", 0.3676, 0.8676, 0], ["Sn", "4a", 0, 0, 0.25]], "relaxed_in": "r²SCAN", "starting_structure": "a calculated one from the Alexandria database"}, "values": {"sites": {"Sn": {"isomer_shift_mm_per_s": 1.7, "quadrupole_splitting_mm_per_s": 0.39, "Vzz_1e21_V_per_m2": -4.73, "asymmetry": 0, "Vzz_axis": "along c (towards a neighbouring Y)"}}}, "ground_state": {"method": "r²SCAN", "program": "dft", "energy_above_hull_meV_per_atom": 4, "magnetic_order": "none"}, "notes_on_the_results": {"notes": ["By Löwdin's projections, Sn's valence shell holds 1.38 s and 3.46 p electrons, of which the p orbital along the axis of Vzz holds 1.18 electrons, and the two across it 1.14 each on average. These counts move charge from anions to cations, so they compare only between sites with like neighbours, and to about 0.03 electron. In our tests an imbalance of under 0.2 electron followed the gradient poorly. In a few test crystals an s electron was worth about +3.6 mm/s of shift, and a p electron −0.4."]}, "run_times": {"this_property": ["r²SCAN single point with electric field gradients (16 atoms, 432 k-points): 12 s on 16 vCPUs (AMD EPYC).", "r²SCAN single point with electric field gradients (16 atoms, 6×6×6 k-mesh): 26 s on 4 vCPUs (AMD EPYC).", "r²SCAN single point (16 atoms, 6×6×6 k-mesh): 45 s on 4 vCPUs (AMD EPYC).", "Together these used 7.9 vCPU-minutes."]}}